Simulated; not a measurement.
{"formula": "PaUTi2O8", "space_group": "P1", "property": "band gap", "method": {"name": "HSE06, without phonons or spin–orbit coupling", "program": "dft", "known_error": "We have no test on such magnets, and in our tests on four magnetic dioxides of actinides HSE06 missed the measured gap by 0.3 eV on average."}, "notes": ["Whether the gap is direct is judged in the zone of the magnetic cell, which is twice as large as the crystal's primitive cell and folds its bands.", "HSE06 can hold up moments and open a false gap in a compound that is really a metal, as many with one d electron or a mixed valence are.", "Spin–orbit coupling, which is left out, splits a partly filled f shell, and may change this gap markedly.", "The remaining notes are on the crystal's structure and ground state.", "Few compounds of Pa have been made, so a missing competing phase is likelier than usual.", "The ground state's moments on uranium are the spins alone, without the orbital moments that spin–orbit coupling brings. The real moments on uranium, and their order, may be quite different, or they may vanish.", "r²SCAN+U can choose the wrong magnetic order, or give one to a crystal that really has none.", "With a U, an order of the d orbitals can distort a crystal far more than it really does."], "structure": {"cell": {"a": 5.061, "b": 5.312, "c": 6.433, "alpha": 111.45, "beta": 109.24, "gamma": 97.85}, "sites": [["Pa", "1a", 0, 0, 0], ["U", "1a", 0.7623, 0.2653, 0.5382], ["Ti", "1a", 0.222, 0.7263, 0.4511], ["Ti", "1a", 0.5412, 0.5421, 0.0902], ["O", "1a", 0.0772, 0.6984, 0.6942], ["O", "1a", 0.1848, 0.2696, 0.8531], ["O", "1a", 0.364, 0.8419, 0.1969], ["O", "1a", 0.3898, 0.4134, 0.3165], ["O", "1a", 0.6176, 0.987, 0.6927], ["O", "1a", 0.6713, 0.5768, 0.853], ["O", "1a", 0.8273, 0.3539, 0.1985], ["O", "1a", 0.9203, 0.9058, 0.3197]], "relaxed_in": "r²SCAN+U (U = 1 eV on uranium and 1.4 eV on Ti)", "starting_structure": "a calculated one from the Alexandria database"}, "values": {"band_gap_eV": 1.6, "gap_type": "indirect, but nearly direct", "least_direct_gap_eV": 1.62, "band_gap_with_spin_orbit_eV": null, "sizes_of_the_largest_moments_within_atomic_spheres_μB": {"U": 1.66, "Ti": 0.65}}, "ground_state": {"method": "r²SCAN+U", "program": "dft", "energy_above_hull_meV_per_atom": 29, "band_gap_eV": 0.73, "band_gap_with_spin_orbit_eV": 0.63, "magnetic_order": "antiferromagnetic"}, "notes_on_the_results": {"notes": ["HSE06 with spin–orbit coupling isn't set up here for magnets. The change that the coupling makes in r²SCAN+U would leave a gap of 1.50 eV, but what it does to this partly filled shell there needn't hold in HSE06.", "The remaining notes are on the crystal's structure and ground state.", "The crystal's structure is within 0.1 Å of space group C2.", "The crystal's relaxation began in space group I-4 with 12 atoms in the primitive cell, and didn't keep that symmetry."]}, "run_times": {"this_property": ["HSE06 single point with band energies, 2 runs (24 atoms, 24 k-points, bands at 7 k-points, spin-polarised): 17 to 19 min each on 16 vCPUs (Intel Xeon).", "PBEsol+U single point, 2 runs (24 atoms, 12 k-points, spin-polarised): 28 s to 2.7 min each on 4 vCPUs (Intel Xeon).", "PBEsol+U search for the lowest filling of the orbitals (24 atoms, 12 k-points, spin-polarised, light settings): 5.0 min on 4 vCPUs (Intel Xeon).", "Together these used 10 vCPU-hours."]}}